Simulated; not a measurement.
{"formula": "Sc2Co3Ru", "space_group": "P6_3/mmc", "property": "optical response and colour of a metal", "method": {"name": "r²SCAN", "program": "dft", "known_error": "In our tests on 21 metals, its reflectance near 633 nm missed the measured one by 4 percentage points in the median, but by 19 to 28 in copper, TiN and AuAl₂, and in an earlier test by 38 in VN."}, "notes": ["The spectrum is that of independent particles, without local fields or spin–orbit coupling. The free electrons' damping isn't calculated, but taken as 0.1 eV. The transitions between bands are smeared by 0.1 eV, and their lifetimes, which would smooth peaks and dips, are left out.", "A reflectance is a flat surface's at normal incidence, and the colour is that of its mirror reflection in daylight. They and ε are means over polarisations. The film is free-standing and has that mean ε, and the sunlight is AM1.5G. The sphere is far smaller than the wavelength, and a value for a range is a mean over photon energy.", "These are the figures of the magnetic order that is given, and can change much with that order. The plasma energy and colour can be far off if the moments are false.", "The lowest plasmon is taken as the first energy at which ε₁ rises through zero with an ε₂ under 2, or under 5 if that zero is sharp. The strongest peak of energy loss can lie far higher. Over 8 eV ε₁ often grazes zero, so the plasmon can be many eV wide, and another zero could have counted. Its energy hasn't been tested against measurement.", "The remaining notes are on the crystal's structure and ground state.", "r²SCAN puts the magnetic metals Cr, Fe and Co too low in energy beside many of their compounds, so one that has been made can seem unstable, most of all where that element is among its competing phases.", "r²SCAN can give a metal moments that are too large, or that the real one lacks, and can choose the wrong order."], "values": {"unscreened_plasma_energy_of_free_electrons_eV": 3.22, "least_unscreened_plasma_energy_over_polarisations_eV": 2.98, "polarisation_of_plasmon_and_onset": "along c", "lowest_plasmon_eV": 9.73, "interband_onset_eV": null, "reflectance_percent": {"450 nm": 55, "550 nm": 58, "633 nm": 60, "650 nm": 60}, "permittivity_at_633_nm": {"ε1": -3.1, "ε2": 26}, "interband_ε2": {"0.5 eV": 59, "0.75 eV": 71, "1 eV": 51, "1.25 eV": 40, "1.5 eV": 34, "2 eV": 25, "3 eV": 19, "5 eV": 8.5}, "plasmonic_quality_−ε1/ε2_at_633_nm": 0.12, "colour_CIELAB": {"L*": 81, "a*": 0, "b*": 3, "C*": 3}, "sunlight_absorbed_by_an_opaque_piece_percent": 38, "daylight_through_a_10_nm_film_percent": 19, "width_of_hyperbolic_range_eV": 0.0, "absorption_of_a_small_sphere_in_water_um2_per_um3": {"400 to 700 nm": 12, "700 to 1350 nm": 3.9}, "mean_interband_ε2_from_800_to_2500_nm": 52}, "structure": {"cell": {"a": 4.848, "c": 8.453}, "sites": [["Sc", "4f", "1/3", "2/3", 0.0654], ["Co", "6h", 0.8298, 0.6596, 0.25], ["Ru", "2a", 0, 0, 0]], "relaxed_in": "r²SCAN", "starting_structure": "a calculated one from the Open Quantum Materials Database"}, "ground_state": {"method": "r²SCAN", "program": "dft", "energy_above_hull_meV_per_atom": 6, "magnetic_order": "ferromagnetic"}, "notes_on_the_results": {"notes": ["The free electrons' plasma energy is 3.22 eV (3.0 across c and 3.6 along c). The plasmon is given for light polarised along c, where the crystal conducts best. That polarisation's ε₁ first rises through zero at 0.49 eV, but with an ε₂ of 64 that is too damped to count as a plasmon. The lowest zero that is sharp, or has little loss, is the plasmon at 9.73 eV.", "For light polarised along c, the ε₂ of the transitions between bands is already over 1 at 0.3 eV, the lowest energy that is looked at, so no onset is given. A clear window, in which it stays under 1 just above the plasmon, is looked for only where the plasmon lies under 5 eV.", "At 633 nm, depending on the polarisation, it reflects 59% across c and 62% along c, a contrast of 3 points.", "The absorption of a small sphere of it in water has no strong, clear peak between 0.5 and 5 eV, but rises to 62 μm² per μm³ by 5 eV. The sphere's plasmon needs ε₁ near −3.5 and a small ε₂.", "From 2.53 eV to 2.87 eV, ε₁ is negative for one polarisation and positive for another, and that is the widest of several such stretches. But to count as hyperbolic it has to be larger in size than ε₂ in both, and no such range is 0.05 eV wide. Within that stretch it comes nearest at 2.72 eV, where ε is 1.4 + 20i across c and −5.9 + 16i along c."]}, "run_times": {"this_property": ["r²SCAN single point with independent-particle optics (12 atoms, 600 k-points, 208 bands, k·p interpolation between the k-points, spin-polarised): 1.8 min on 16 vCPUs (AMD EPYC)."]}}